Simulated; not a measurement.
{"formula": "Cs2Sb", "space_group": "Pnma", "property": "relaxed structure and ground state", "method": {"name": "vdW-DF3-opt2", "program": "VASP 6.6.1", "in_general": "The crystal is relaxed with density functional theory in VASP, a plane-wave PAW code, using vdW-DF3-opt2, a nonlocal van der Waals functional, with spin. DFT starts from a learned potential's guess (PET-MAD or PET-OMat) where that lies near the starting structure, and from the starting structure too where the guess goes far. A few collinear magnetic orders are tried wherever a moment survives, and the relaxation keeps the starting symmetry unless such an order lowers it. All this is at 0 K, for perfectly ordered crystals, without zero-point energy, spin–orbit coupling or a Hubbard U. VASP gives the energies, forces and stresses, and our own optimiser moves the atoms and the cell, with the stress corrected for the finite cutoff."}, "structure": {"cell": {"a": 16.001, "b": 6.299, "c": 11.105}, "sites": [["Cs", "4c", 0.0019, 0.25, 0.1738], ["Cs", "4c", 0.2044, 0.25, 0.9145], ["Cs", "4c", 0.2526, 0.25, 0.247], ["Cs", "4c", 0.4404, 0.25, 0.92], ["Sb", "4c", 0.1662, 0.25, 0.5716], ["Sb", "4c", 0.349, 0.25, 0.5984]], "relaxed_in": "vdW-DF3-opt2", "starting_structure": "a measured one from the Crystallography Open Database", "before_relaxation": {"space_group": "Pnma", "cell": {"a": 15.985, "b": 6.319, "c": 10.995}, "sites": [["Cs", "4c", 0.0065, 0.25, 0.1743], ["Cs", "4c", 0.2044, 0.25, 0.9059], ["Cs", "4c", 0.2561, 0.25, 0.2398], ["Cs", "4c", 0.4393, 0.25, 0.9136], ["Sb", "4c", 0.1618, 0.25, 0.5629], ["Sb", "4c", 0.3436, 0.25, 0.5916]]}}, "values": {"volume_Å3_per_atom": 46.64, "density_g_per_cm3": 4.6, "formation_energy_eV_per_atom": -0.495, "band_gap_eV": 0.27, "least_direct_gap_eV": 0.4, "magnetic_order": "none"}, "measured": ["Measured at an unlisted temperature: a = 15.985 Å, b = 6.319 Å and c = 10.995 Å (Hirschle and Röhr, Zeitschrift für anorganische und allgemeine Chemie 626, 1992, 2000; COD 1526333). The relaxed volume is 0.8% larger. In the measured cell, the relaxed fractional coordinates put every atom within 0.12 Å of its measured place."], "notes_on_the_results": {"notes": ["Relaxed Cs₂Sb: space group Pnma, 24 atoms in the primitive cell, 46.64 Å³ per atom, 4.60 g/cm³", "Neighbours: Cs1 has 3 Sb (1 at 3.89 and 2 at 4.04 Å) and 8 Cs at 4.09 to 4.67 Å. Cs2 has 7 Cs (4 at 3.72 to 3.78 and 3 at 4.33 to 4.67 Å) and 6 Sb at 3.85 to 4.20 Å. Cs3 has 5 Cs (2 at 3.72, 1 at 3.77 and 2 at 4.09 Å) and 6 Sb at 3.86 to 4.20 Å. Cs4 has 4 Sb (1 at 3.62, 1 at 3.86 and 2 at 3.96 Å) and 9 Cs at 3.78 to 4.81 Å. Sb1 has 1 Sb at 2.94 Å and 9 Cs at 3.62 to 4.15 Å. Sb2 has 1 Sb at 2.94 Å and 10 Cs at 3.85 to 4.20 Å.", "DFT ends in this structure both from the starting structure and from a learned potential's guess.", "Formation energy: −0.495 eV per atom, from bcc Cs (space group Im-3m) and rhombohedral Sb (space group R-3m).", "Magnetism: no moments survive from a start with parallel spins.", "Band gap (vdW-DF3-opt2): 0.27 eV, indirect, from a point near k = (0.37, 0.34, 0) to Γ. The least direct gap is 0.40 eV, at Γ. Here k is in the reciprocal axes of the conventional cell."]}, "run_times": {"this_calculation": ["VASP, vdW-DF3-opt2 single point, 2 runs (24 atoms, 6 k-points, spin-polarised, light settings): 2.8 to 5.6 min each on 32 vCPUs (AMD EPYC).", "The learned potential PET-OMat, finite-difference Hessian to precondition DFT's relaxation, 3 runs (24 atoms): 8 to 13 s each on 4 vCPUs (AMD EPYC), summing to 31 s.", "VASP, vdW-DF3-opt2 relaxation, 3 runs (24 atoms): from 11 min (6 k-points, 6 steps) to 33 min (8 k-points, 9 steps) on 32 vCPUs, summing to 64 min.", "VASP, vdW-DF3-opt2 single point with band energies (24 atoms, 24 k-points, bands at 99 k-points): 33 min on 32 vCPUs (AMD EPYC).", "Together these used 56 vCPU-hours."]}}